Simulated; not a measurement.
{"formula": "CaPtO3", "space_group": "Cmcm", "property": "the elastic constants, and the bulk, shear and Young's moduli, in a hybrid", "method": {"name": "small strains in a hybrid, starting from the crystal as relaxed in B3LYP", "program": "dft", "run_in": "B3LYP", "as_run": ["The DFT code strained the relaxed crystal in B3LYP. Its stresses are corrected for a coarse k-mesh by runs of r²SCAN."], "in_general": "The crystal is strained slightly along each independent direction, in the hybrid that relaxed it and its own magnetic order. Each cell's atoms are relaxed on a coarse k-mesh, and r²SCAN's change of stress on a fine one corrects for that, except in a magnetic or correlated insulator, or where a strain nearly closes r²SCAN's gap. The moduli are Hill's means at 0 K. The DFT code relaxes the crystal and each strained cell's atoms, and gives the stresses. Our own scripts combine them and fit the constants."}, "notes": ["The DFT code strained the relaxed crystal in B3LYP. Its stresses are corrected for a coarse k-mesh by runs of r²SCAN."], "structure": {"cell": {"a": 3.158, "b": 10.067, "c": 7.392}, "sites": [["Ca", "4c", 0, 0.2524, 0.25], ["Pt", "4a", 0, 0, 0], ["O", "4c", 0, 0.9174, 0.25], ["O", "8f", 0, 0.3737, 0.5478]], "relaxed_in": "B3LYP", "starting_structure": "a measured one from the Crystallography Open Database"}, "values": {"bulk_modulus_in_GPa": 157, "shear_modulus_in_GPa": 76, "Young's_modulus_in_GPa": 197}, "notes_on_the_results": {"notes": ["Elastic constants in GPa (atoms relaxed under strains of about 1%, x along a and y in the plane of a and b): C₁₁ = 363, C₁₂ = 87.1, C₁₃ = 55.2, C₂₂ = 228, C₂₃ = 112, C₃₃ = 325, C₄₄ = 64.7, C₅₅ = 47.7, C₆₆ = 73.8.", "A polycrystal, by Hill's mean: bulk modulus 157 GPa, shear modulus 76.1 GPa, Young's modulus 197 GPa, Poisson's ratio 0.29.", "Held at B3LYP's lattice and not its own, and with its atoms relaxed, r²SCAN gives a bulk modulus of 147 GPa and a shear modulus of 74.0 GPa."]}, "run_times": {"this_calculation": ["r²SCAN relaxation in a fixed cell for the elastic constants (10 atoms, 162 k-points, 4 steps): 12 s on 4 vCPUs (AMD EPYC).", "r²SCAN relaxation in a fixed cell for the elastic constants, 6 runs (10 atoms, 162 k-points, 4 steps): 7 to 11 s each on 16 vCPUs, summing to 49 s.", "B3LYP relaxation in a fixed cell for the elastic constants, 6 runs (10 atoms, 48 k-points): from 11 s to 34 s (both of those: 2 steps) on 16 vCPUs, summing to 1.9 min.", "r²SCAN single point for the elastic constants, 12 runs (10 atoms): from 4 s (48 k-points) to 6 s (162 k-points) on 4 vCPUs (AMD EPYC), summing to 62 s.", "Together these used 48 vCPU-minutes."]}}